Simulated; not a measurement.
{"formula": "CeRhIn5", "space_group": "P4/mmm", "property": "a calculation that gave no result", "of": "relaxed structure and ground state", "method": {"name": "vdW-DF3-opt2", "program": "VASP 6.6.1", "in_general": "The crystal is relaxed with density functional theory in VASP, a plane-wave PAW code, using vdW-DF3-opt2, a nonlocal van der Waals functional, with spin. DFT starts from a learned potential's guess (PET-MAD or PET-OMat) where that lies near the starting structure, and from the starting structure too where the guess goes far. A few collinear magnetic orders are tried wherever a moment survives, and the relaxation keeps the starting symmetry unless such an order lowers it. All this is at 0 K, for perfectly ordered crystals, without zero-point energy, spin–orbit coupling or a Hubbard U. VASP gives the energies, forces and stresses, and our own optimiser moves the atoms and the cell, with the stress corrected for the finite cutoff."}, "notes": ["Its times may leave out other runs that it had begun."], "structure": {"relaxed_in": null, "starting_structure": "a calculated one from the Materials Project", "before_relaxation": {"space_group": "P4/mmm", "cell": {"a": 4.696, "c": 7.536}, "sites": [["Ce", "1a", 0, 0, 0], ["Rh", "1b", 0, 0, 0.5], ["In", "1c", 0.5, 0.5, 0], ["In", "4i", 0, 0.5, 0.3048]]}}, "notes_on_the_results": {"notes": ["The electrons settled in another state when the bands were calculated."]}, "run_times": {"this_calculation": ["VASP, vdW-DF3-opt2 single point, 14 runs: from 2.0 min (7 atoms, 150 k-points, light settings) to 22 min (14 atoms, 144 k-points, spin-polarised) on 16 vCPUs, summing to 99 min.", "VASP, vdW-DF3-opt2 single point, 2 runs (28 atoms, spin-polarised): 2.2 h (72 k-points) and 4.8 h (64 k-points, light settings) on 32 vCPUs (AMD EPYC).", "The learned potential PET-OMat, finite-difference Hessian to precondition DFT's relaxation, 3 runs: from 12 s (7 atoms) to 15 s (28 atoms) on 4 vCPUs (AMD EPYC), summing to 40 s.", "VASP, vdW-DF3-opt2 relaxation, 2 runs (7 atoms, 128 k-points, spin-polarised, 3 steps): 6.9 to 11 min each on 16 vCPUs (Intel Xeon).", "VASP, vdW-DF3-opt2 relaxation (28 atoms, 36 k-points, spin-polarised, 3 steps): 79 min on 32 vCPUs (AMD EPYC).", "VASP, vdW-DF3-opt2 single point with band energies, 3 runs (7 atoms, 294 k-points, bands at 88 k-points, spin-polarised): 9.1 to 11 min each on 16 vCPUs (AMD EPYC), summing to 31 min.", "Together these used 304 vCPU-hours."]}}